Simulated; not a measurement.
{"formula": "Pd2US4", "space_group": "I4_1/a", "property": "surface energy and band edges", "of": {"face": "(1 0 1)", "terminations": ["half a plane of S, with S at 0.58 Å and US at 0.87 Å beneath it as cut", "half a plane of S, with S at 1.19 Å and 3 Pd at 1.34 Å beneath it as cut"]}, "method": {"name": "r²SCAN on a slab", "program": "dft"}, "notes": ["The cut leaves half of one plane on each side, and a face that ends in a whole plane can have very different values.", "The cut breaks 6.5 Pd–S (2.33 to 2.35 Å) and 6.5 U–S (2.80 to 2.91 Å) bonds per nm², for the two new faces together.", "The slab's two sides differ, so its energy and stress are their means, and any pair of numbers is in the order of the terminations.", "The slab is bare and stoichiometric. A learned potential (PET-OMat) chose its cut and starting positions, from which r²SCAN relaxed it, with its middle held.", "The values leave out spin–orbit coupling.", "The remaining notes are on the crystal's structure and ground state.", "A partly filled 5f shell has several states in r²SCAN, and a calculation can end in one that is up to 0.1 eV per atom above the lowest, with another gap and another ranking of the magnetic orders.", "The ground state's moments on uranium are the spins alone, without the orbital moments that spin–orbit coupling brings. The real moments on uranium, and their order, may be quite different, or they may vanish.", "r²SCAN puts the filled 5f levels of uranium too high and the empty ones too low, so the real gap may be much wider than r²SCAN's.", "The ground state's two gaps alone don't show whether spin–orbit coupling has inverted the bands.", "With spin–orbit coupling a gap in r²SCAN is usually too narrow, unless the bands are inverted, so it needn't be nearer the real one than the gap without.", "r²SCAN can choose the wrong magnetic order, or give one to a crystal that really has none."], "caution": "Some of these results are doubtful; see the notes after them.", "values": {"mean_surface_energy_J_per_m2": null, "ionisation_energy_eV": null, "electron_affinity_eV": null}, "structure": {"origin_choice": 2, "cell": {"a": 6.792, "c": 11.876}, "sites": [["Pd", "8c", 0, 0, 0], ["U", "4b", 0, 0.25, 0.625], ["S", "16f", 0.1505, 0.0516, 0.8242]], "relaxed_in": "r²SCAN", "starting_structure": "a calculated one from the Materials Project", "slab": {"atoms": 84, "thickness_A": 17.7, "surface_cell": {"a": 7.64, "b": 12.27, "gamma": 97.5}}}, "ground_state": {"method": "r²SCAN", "program": "dft", "energy_above_hull_meV_per_atom": 7, "magnetic_order": "ferromagnetic"}, "notes_on_the_results": {"notes": ["The slab, or the cell that it's set against, may not have kept the crystal's state of spins and orbitals, since the slab has under a quarter of that cell's gap. So its figures are unreliable, and none is given as a value."], "on_the_method": {"known_error": "None applies, since it gives no value."}}, "run_times": {"this_property": ["The learned potential PET-OMat, first guess at the structure, which DFT may not use (14 atoms): 8 s on 4 vCPUs (AMD EPYC).", "The learned potential PET-OMat, screening and relaxations of candidate slabs, 3 runs (at most 96 atoms): from 71 s (1 face) to 3.5 min (12 faces) on 16 vCPUs, summing to 6.7 min.", "r²SCAN single point, 20 runs (spin-polarised): from 48 s (28 atoms, 9 k-points, cell with vacuum) to 18 min (112 atoms, 8 k-points, cell with vacuum) on 16 vCPUs, summing to 2.1 h.", "r²SCAN single point, 3 runs (spin-polarised, cell with vacuum): from 23 min (84 atoms, 40 k-points) to 38 min (112 atoms, 32 k-points) on 32 vCPUs (Intel Xeon), summing to 91 min.", "r²SCAN single point (14 atoms, 120 k-points, spin-polarised): 2.1 min on 4 vCPUs (Intel Xeon).", "r²SCAN relaxation in a fixed cell, 8 runs (spin-polarised, cell with vacuum): from 1.9 min (28 atoms, 12 k-points, 6 steps) to 20 min (70 atoms, 6 k-points, 11 steps) on 16 vCPUs (Intel Xeon), summing to 82 min.", "r²SCAN relaxation in a fixed cell (112 atoms, 15 k-points, spin-polarised, cell with vacuum, 15 steps): 57 min on 32 vCPUs (Intel Xeon).", "r²SCAN single point with band energies, 3 runs (spin-polarised, cell with vacuum): from 7.0 min (42 atoms, 25 k-points, bands at 20 k-points) to 16 min (84 atoms, 12 k-points, bands at 17 k-points) on 16 vCPUs (Intel Xeon), summing to 32 min.", "r²SCAN single point with band energies, 2 runs (14 atoms, bands at 1 k-point, spin-polarised): 16 s (3×3×3 k-mesh) and 35 s (75 k-points) on 4 vCPUs (Intel Xeon).", "HSE06 single point with band energies, 2 runs (14 atoms, 3×3×3 k-mesh, bands at 5 k-points, spin-polarised): 3.1 to 13 min each on 16 vCPUs (Intel Xeon).", "PBEsol+U single point, 2 runs (14 atoms, 16 k-points, spin-polarised): 23 to 38 s each on 4 vCPUs (AMD EPYC).", "PBEsol+U search for the lowest filling of the orbitals (14 atoms, 16 k-points, spin-polarised, light settings): 8.2 min on 4 vCPUs (AMD EPYC).", "HSE06 single point, 2 runs (28 atoms, 9 k-points, spin-polarised, cell with vacuum): 2.1 to 2.9 h each on 16 vCPUs.", "HSE06 single point, with its SCF unconverged (56 atoms, 6 k-points, spin-polarised, cell with vacuum): 16 min on 32 vCPUs (Intel Xeon).", "HSE06 single point, unfinished (56 atoms, 6 k-points, spin-polarised, cell with vacuum): 5.0 h on 32 vCPUs (Intel Xeon).", "Together these used 398 vCPU-hours.", "These runs were for 4 cuts of its faces together."]}}